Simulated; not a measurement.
{"formula": "ZnV3O8", "space_group": "Iba2", "property": "band gap", "method": {"name": "HSE06, without phonons or spin–orbit coupling", "program": "dft", "known_error": "In our tests on seven magnetic oxides of Ti or V, HSE06's gap was 0.9 to 2.2 eV wider than the measured one."}, "notes": ["The least direct gap is taken within one spin.", "Excitations within a partly filled d shell can absorb light far below this gap.", "Coordinates of k are in the reciprocal axes of the conventional cell.", "The remaining notes are on the crystal's structure and ground state.", "r²SCAN+U can choose the wrong magnetic order, or give one to a crystal that really has none.", "A U can give moments to a compound with one d electron that really has none, as it does the metal SrVO₃, and VO₂, whose ions really pair."], "caution": "The crystal's structure or ground state is in some doubt; see the notes after the results.", "values": {"band_gap_eV": 2.95, "gap_type": "indirect, but nearly direct", "valence_top_at": "zone-boundary point k = (0.5, 0.5, 0)", "conduction_bottom_at": "Γ", "least_direct_gap_eV": 2.97, "least_direct_gap_at": "Γ", "sizes_of_the_largest_moments_within_atomic_spheres_μB": {"V": 0.71}}, "structure": {"cell": {"a": 9.83, "b": 14.3, "c": 8.417}, "sites": [["Zn", "8c", 0.1724, 0.1561, 0], ["V", "8c", 0.0561, 0.298, 0.6944], ["V", "8c", 0.1593, 0.1506, 0.3836], ["V", "8c", 0.1677, 0.4777, 0.189], ["O", "8c", 0.0106, 0.1105, 0.4358], ["O", "8c", 0.0179, 0.4203, 0.6838], ["O", "8c", 0.0877, 0.2335, 0.2044], ["O", "8c", 0.1451, 0.2623, 0.5319], ["O", "8c", 0.1508, 0.2733, 0.8568], ["O", "8c", 0.2277, 0.4232, 0.0289], ["O", "8c", 0.2247, 0.0815, 0.1997], ["O", "8c", 0.2176, 0.4197, 0.3449]], "relaxed_in": "r²SCAN+U (U = 1 eV on V)", "starting_structure": "a measured one from the Crystallography Open Database"}, "ground_state": {"method": "r²SCAN+U", "program": "dft", "energy_above_hull_meV_per_atom": 0, "band_gap_eV": 1.59, "magnetic_order": "ferromagnetic", "kind_of_order_is_decided_in_this_method": false}, "notes_on_the_results": {"notes": ["Both edges belong to the majority spin.", "The remaining notes are on the crystal's structure and ground state.", "The magnetic order is undecided, since the lowest states are too close to rank with confidence.", "The gap depends on the order: in r²SCAN+U and on the same k-points, another state, with opposed spins and no net moment, has a gap that is 0.06 eV wider."]}, "run_times": {"this_property": ["HSE06 single point with band energies (48 atoms, 16 k-points, bands at 1 k-point, spin-polarised): 6.9 min on 32 vCPUs (AMD EPYC)."]}}